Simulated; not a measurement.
{"fragment": "SiCl4", "formula": "SiCl4", "covered_by": "Me-amd*, 5 in the cell, or 3.2 a nm²", "abbreviations": {"Me-amd": "N,N'-dimethylacetamidinate, C4H9N2"}, "face": "CoSi(100)", "about": "Part of a network of reactions for the thermal atomic layer deposition of CoSi on itself. The slab was cut from the crystal at rev-vdW-DF2's lattice (a = 4.419 Å), and is 7.5 Å thick, with its lowest 50% of atoms held and Co and Si outermost. In rev-vdW-DF2 it had the lowest surface energy, by only 1 to 3%, of 29 endings of 6 low-index faces that aren't polar, each in its smallest cell, at chemical potentials midway between those of the film's equilibria with its two neighbouring solids. In rev-vdW-DF2's tests of this slab with Cl, CO and an adatom, a finer k-mesh than the energies' moved an energy of adsorption by up to 0.008 eV (0.5%), a wider cell (where the site was the same) by 0.005 eV (0.3%), and more held layers by 0.01 eV (0.7%), where the percentages are of those energies' mean size. The clean slab has no moment in rev-vdW-DF2, but r²SCAN+rVV10 has a magnetic state that is 20 meV an atom lower, which isn't used.", "method": "Plane-wave PAW DFT in our DFT code. rev-vdW-DF2 made the structures and vibrations, from starts that learned potentials proposed, and r²SCAN+rVV10, optB88-vdW and RPBE are single points on those structures. optB88-vdW is close kin to rev-vdW-DF2, so their agreement shows little. RPBE has no dispersion, so it binds large fragments too weakly, to the slab and to each other. A star marks what is adsorbed. Energies are electronic, with no zero-point energy unless they say so. PET-MAD ran with D3 dispersion. The slab is Co64Si64, with its lowest 64 atoms held, in a cell of 1.56 nm² by 30 Å, with a dipole correction. Its k-mesh is 2×2 shifted for structures and 2×2 shifted for energies, which are extrapolated from a Gaussian smearing of 0.2 eV. Each energy had a search for lower electronic states. rev-vdW-DF2's also tested for a magnet, and the other methods have spin only where it found one. In a bond or a structure the slab's atoms are marked (s) and the layer's (l), and z is from the slab's highest atom under the layer alone. Atoms count as bonded within 1.22 times the sum of their covalent radii plus 0.1 Å, and hollows of different stacking aren't told apart. Wavenumbers are with the slab held still, so by the reduced mass the stretch of a bond to one of its atoms is too low, by up to about half where that atom is much the lighter. The layer is held still too, so the stretch of a heavy atom's bond to one of its light atoms can be several times too low. The layer's copies are spectators, and whatever the equation names is added to them. Every structure has that same count, which stay whole on the slab but are arranged anew, and its energy is taken against the layer alone, as its own search arranged it, which needn't be the lowest way. What is added can squeeze the spectators into the rest of a small cell, which can cost more than on a wide face at this coverage. Only a metal atom that is added, bare or in a complex, may bond to spectators, and not if one of its ligands is their like. Any other bond to one counts as another species, and so as another step. Whether such a layer would form, or last at a process's temperature, isn't tested here.", "the_layer_alone_in_rev-vdW-DF2": {"copies_by_their_bonds": {"N to 1 Co; N to 1 Si": 5}}, "known_errors": ["Against 9 binding energies of H, O and small molecules on Ru, Rh and Ir, derived from measurements, the mean absolute error was 0.33 eV (29% of the mean size) in rev-vdW-DF2, 0.49 (43%) in r²SCAN+rVV10, 0.33 (29%) in optB88-vdW and 0.29 (25%) in RPBE. In rev-vdW-DF2, all of them were too strong. RPBE's error is mostly that of NH₃ and two alkanes, which it binds too weakly or not at all. In rev-vdW-DF2, 7 differences between them of over 0.2 eV (0.61 on average) were 25% off, and 100% had the right sign. So rev-vdW-DF2 missed our pass mark (0.2 eV and 25%, with differences under 50% off and 85% right in sign). Trends between faces are barely tested. No measured case had a halogen, a precursor or a large ligand, or was on Mo or a compound.", "That check is of clean faces. Among spectators only two values were checked, water's binding among O on Ru and CO's barrier to burning among O on Rh (with 0.44 of a layer, against the measured 0.5), and the mean absolute error was 0.18 eV (20% of the mean size) in rev-vdW-DF2, 0.33 (37%) in r²SCAN+rVV10, 0.18 (21%) in optB88-vdW and 0.27 (30%) in RPBE. These are too few for a pass.", "A lower arrangement may exist. A fragment that is no step's reactant has seldom had such a start.", "Of 161 random states and tops on covered faces, a search twice as long from another seed found one lower by over 0.1 eV for 29 (18%), by 1.12 eV at most, and only a higher one for 25. It found one for 1 of the 2 that had none.", "In 14 random cases with no spin in the narrower cells, VASP's r²SCAN+rVV10 gave the saddles' heights over their two ends within 0.008 eV of this program's on average (1.0% of their mean size), and 0.04 eV at worst."], "search": "The learned potential PET-MAD relaxed 56 starts, and then 120 changes to the lowest. The starts brought the free molecule down onto the layer or into a hole in it, or took its poses from the clean face, so a lower form may lie behind a barrier. Some were set aside, as it broke up (3 starts); it bonded to a spectator (2 starts). Another learned potential relaxed the lowest again. DFT relaxed 4 of the proposed structures.", "reaction": "SiCl4(g) → SiCl4*", "its_energy_eV": {"covered": {"rev-vdW-DF2": -0.47, "r²SCAN+rVV10": -0.52, "optB88-vdW": -0.65, "RPBE": -0.02, "range": "0.63 eV, 152% of their mean size (0.18 eV without RPBE)", "signs": "too near zero to tell"}, "clean": {"rev-vdW-DF2": -0.63, "r²SCAN+rVV10": -0.74, "optB88-vdW": -0.71, "RPBE": 0.26}}, "rise_from_the_clean_face_eV": {"rev-vdW-DF2": 0.16, "r²SCAN+rVV10": 0.22, "optB88-vdW": 0.06, "RPBE": -0.28, "range": "0.50 eV, 278% of their mean size (0.16 eV without RPBE)", "signs": "differ, but only by RPBE's"}, "in_rev-vdW-DF2": {"bonded": "it lies clear of the slab", "bonded_on_the_clean_face": "Cl to 1 Co", "bonds_to_the_slab_Å": "none, and the nearest contact is 5.71 Å", "own_bonds_Å": {"Cl1–Si2": 2.04, "Si2–Cl3": 2.04, "Si2–Cl4": 2.03, "Si2–Cl5": 2.04}, "bader_charge_e": -0.01, "bader_charges_e": {"Cl1": -0.72, "Si2": 2.86, "Cl3": -0.72, "Cl4": -0.71, "Cl5": -0.72}, "work_function_eV": {"the_layer_alone": 2.56, "with_it": 2.58}, "wavenumbers_cm-1": "6 21 26 31 34 39 139 141 205 207 208 373 583 586 590", "to_the_nearest_spectators_Å": ["Cl5–H(l) 2.81", "Cl5–H(l) 2.93", "Cl1–H(l) 3.17"], "structure_Å": "Cl1 0.00 0.00 7.08; Si2 1.66 -1.01 6.44; Cl3 2.81 -1.50 8.04; Cl4 2.72 0.17 5.17; Cl5 1.07 -2.71 5.48; H(l) -0.93 -3.08 3.54; H(l) 3.54 -3.87 4.42; H(l) -0.35 1.58 4.35"}, "notes": ["Some of the clean face's values are from a cell of another width.", "SiCl4* is bound differently on the clean face (Cl to 1 Co), so the two faces' values are of unlike states."], "run_times": ["a search for a fragment's layers with the learned potential PET-MAD (248 atoms): 10,028 s on 16 vCPUs (AMD EPYC).", "anneals by molecular dynamics, and relaxations with a learned potential, and not DFT (203 atoms): 44 s on one shared H100.", "relaxations with a learned potential, and not DFT, 2 runs (203 to 208 atoms): 2 s each on one shared H100.", "rev-vdW-DF2 relaxation of a slab in our DFT code, 8 runs (203 to 208 atoms): 464 to 829 s each on 16 vCPUs (AMD EPYC, Intel Xeon).", "rev-vdW-DF2 single point on a slab in our DFT code, with a search for lower electronic states, 4 runs (203 to 208 atoms): 77 to 4,080 s each on 16 vCPUs (AMD EPYC, Intel Xeon).", "a search for a fragment's poses with the learned potential PET-MAD (133 atoms): 698 s on 16 vCPUs (AMD EPYC).", "a search for a fragment's poses among spectators with the learned potential PET-MAD (208 atoms): 3,910 s on 16 vCPUs (Intel Xeon).", "r²SCAN+rVV10 single point on a slab in our DFT code, with a search for lower electronic states, 2 runs (203 to 208 atoms): 268 to 349 s each on 16 vCPUs (AMD EPYC).", "optB88-vdW single point on a slab in our DFT code, with a search for lower electronic states, 2 runs (203 to 208 atoms): 84 to 89 s each on 16 vCPUs (AMD EPYC).", "RPBE single point on a slab in our DFT code, with a search for lower electronic states, 2 runs (203 to 208 atoms): 58 to 136 s each on 16 vCPUs (AMD EPYC, Intel Xeon).", "rev-vdW-DF2 force constants of an adsorbate by finite differences in our DFT code (208 atoms): 1,156 s on 16 vCPUs (AMD EPYC)."]}